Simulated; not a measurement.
{"formula": "Pb0.875Cr0.125S", "space_group": "Fm-3m", "property": "random alloy", "of": {"alloy": "Pb1-xCrxS", "x": 0.125}, "method": {"name": "r²SCAN+rVV10 on a special quasirandom cell of 64 atoms, at 0 K and without the entropy of mixing; the gap is HSE06's without spin–orbit coupling, from that cell's highest filled level to its lowest empty one", "program": "The DFT code, and icet 4.0 for the arrangement", "known_error": "In our tests on 44 magnetic insulators of 3d metals, HSE06 missed the measured gap, mostly an edge of absorption, by 0.7 eV on average, and was usually too wide."}, "notes": ["The gap is that of one small arrangement, whose outermost levels may lie on a few atoms, so it can differ in a larger cell.", "The cell's spins were started in the antiferromagnetic order that was found for CrS. No other start was tried, so a lower state may exist, and a real alloy's spins may be disordered. The mixing energy is taken from each end member's own lowest state, which for PbS has no moments.", "Without a U, r²SCAN's gap in a compound with moments on an open d shell can be several times too narrow, or missing.", "HSE06 can hold up the moments of an open d shell, and open a false gap in a compound that is really a metal, or make a real gap far too wide.", "r²SCAN+rVV10 can choose the wrong magnetic order for an end member, or give one to a crystal that really has none.", "Spin–orbit coupling is left out, which may narrow the gap.", "The cell holds only 4 Cr atoms, so it is a rough stand-in for a random alloy.", "The distances are means over each shared site's 6 nearest atoms.", "The formation energy is relative to fcc Pb, antiferromagnetic bcc Cr and orthorhombic S₈."], "values": {"band_gap_eV": 0.7, "mixing_energy_meV_per_atom": 54.5, "interaction_parameter_eV_per_shared_site": 0.996, "formation_energy_eV_per_atom": -0.646, "net_spin_moment_μB_per_atom": null, "mean_sizes_of_spin_moments_in_atomic_spheres_μB": {"Cr": 3.46}, "density_g_per_cm3": 7.25, "volume_Å3_per_atom": 25.17, "volume_above_vegards_law_percent": 1.7, "mean_nearest_neighbour_distances_Å": {"Pb–S": 2.97, "Cr–S": 2.7}}, "structure": {"cell": {"a": 5.861}, "sites": [[{"Pb": 0.875, "Cr": 0.125}, "4a", 0, 0, 0], ["S", "4b", 0.5, 0.5, 0.5]], "relaxed_in": "r²SCAN+rVV10", "starting_structure": "one between the relaxed PbS and CrS, both begun in the structure of PbS, which is a measured one from the Crystallography Open Database"}, "ground_state": {"method": "r²SCAN+rVV10", "program": "dft", "energy_above_hull_meV_per_atom": 67}, "notes_on_the_results": {"notes": ["Among measured and predicted phases the hull is of PbS (Fm-3m), PbCr5S8 (C2/m) and Pb, and lies 13 meV per atom below the end members in this structure, from which the mixing energy is taken.", "The mixing energy takes the end members on the cell's own k-points, and would be 54.7 meV per atom with them on their usual meshes. In our tests on small cells of metals, the k-points left errors of up to 4 meV per atom in the mixing energy.", "The cell's net moment of 0.12 μB per atom doesn't count as a value, since it depends on how this one arrangement shares the atoms between the two directions of spin.", "The structure is the supercell's average, in PbS's symmetry, and the atoms lie up to 0.60 Å from its sites. A learned potential took the relaxation's first steps, and DFT finished it."]}, "run_times": {"this_property": ["r²SCAN+rVV10 single point, 2 runs (2 atoms, 6×6×6 k-mesh): 3 s and 5 s (spin-polarised) on 4 vCPUs (Intel Xeon 6975P-C).", "r²SCAN+rVV10 relaxation, 2 runs (2 atoms): 5 s (7×7×7 k-mesh, 5 steps) and 5 s (9×9×9 k-mesh, 4 steps) on 4 vCPUs (Intel Xeon 6975P-C).", "r²SCAN+rVV10 single point with band energies, 2 runs (2 atoms, 432 k-points): 3 s (bands at 12 k-points) and 9 s (bands at 97 k-points) on 4 vCPUs.", "r²SCAN+rVV10+SOC single point with band energies, 2 runs (2 atoms, 6×6×6 k-mesh): 3 s (bands at 7 k-points) and 6 s (with a search for the band edges over many further k-points) on 4 vCPUs.", "The learned potential PET-OMat, first guess at the structure, which DFT may not use (2 atoms): 8 s on 4 vCPUs (AMD EPYC).", "r²SCAN+rVV10 single point, 13 runs: from 6 s (2 atoms, 7×7×7 k-mesh, spin-polarised) to 23 s (4 atoms, 1,152 k-points, spin-polarised) on 4 vCPUs (Intel Xeon), summing to 2.6 min.", "r²SCAN+rVV10 single point (64 atoms, 72 k-points, spin-polarised): 12 min on 16 vCPUs (Intel Xeon).", "r²SCAN+rVV10 relaxation, 4 runs (spin-polarised): from 6 s (2 atoms, 10×10×10 k-mesh, 3 steps) to 16 s (2 atoms, 14×14×14 k-mesh, 5 steps) on 4 vCPUs (Intel Xeon), summing to 49 s.", "r²SCAN+rVV10 relaxation, 4 runs (spin-polarised): from 10 s (8 atoms, 288 k-points, 6 steps) to 12 min (64 atoms, 36 k-points, 6 steps) on 16 vCPUs (Intel Xeon), summing to 13 min.", "r²SCAN+rVV10 single point with band energies, 3 runs (spin-polarised): from 13 s (4 atoms, 3,380 k-points, bands at 298 k-points) to 37 min (64 atoms, 72 k-points, bands at 125 k-points) on 16 vCPUs (Intel Xeon), summing to 48 min.", "The learned potential PET-OMat, relaxations of the shaken end members, with the choice of their supercell (64 atoms): 30 s on 4 vCPUs (AMD EPYC).", "icet and the learned potential PET-OMat, search for a special quasirandom structure, and its relaxation to start DFT from (64 atoms): 35 s on 4 vCPUs (AMD EPYC).", "HSE06 single point with band energies, 3 runs (64 atoms, 4 k-points, spin-polarised): from 7.7 min (bands at 3 k-points) to 15 min (bands at 7 k-points) on 32 vCPUs (Intel Xeon), summing to 32 min.", "PBEsol+U single point, 2 runs (64 atoms, 4 k-points, spin-polarised): 38 to 56 s each on 16 vCPUs (Intel Xeon).", "PBEsol+U search for the lowest filling of the orbitals (64 atoms, 4 k-points, spin-polarised, light settings): 7.0 min on 16 vCPUs (Intel Xeon).", "Together these used 39 vCPU-hours.", "Of these, the runs added for a random alloy's supercell (methods run: r²SCAN+rVV10, a learned potential, HSE06, PBEsol+U) used 39 vCPU-hours.", "A calculation may also rest on runs that weren't added for it.", "Its runs, timed or not, include those on its pure end members."]}}